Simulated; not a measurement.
{"formula": "HfAu9", "space_group": "C2/m", "property": "orbital make-up of the electronic states", "method": {"name": "r²SCAN, with Löwdin's projections of the states", "program": "our DFT code", "known_error": "In our tests on 61 crystals, our DFT code and VASP agreed within 0.05 eV on a centre and 1 point on a share nine times in ten, but another choice of orbitals often changes a share by 10 to 60% of itself, and typically moves a centre by 0.1 eV, or by 0.3 for an early metal's d and 0.7 for a metal's p."}, "notes": ["Our DFT code projects the states on free atoms' orbitals, made orthogonal by Löwdin's method, and our own script averages over energy, so counts and shares are approximate.", "A shell's centre is the mean energy of the middle 80% of its filled states, over all its element's atoms, and its marks are the means around their 10% and 90% points. Its count includes its share of the bonds, so a formally empty shell has one too.", "Energies are from the Fermi level, and states are counted down to −12 eV, or −17 for Hf 5d. A shell may have gaps between its marks, so its centre is a mean and needn't be a level. Weight in a distant band can pull a mark far out, and the centre too.", "Densities of states are of both spins, and are converged to about 5%, except beside narrow peaks and in dips. Those at the Fermi level are averaged over about 0.1 eV, so beside a steep edge they take in its tail.", "These states are calculated without spin–orbit coupling, which would split Au 5d and Hf 5d."], "caution": "Some of these results are doubtful; see the notes after them.", "values": {"filled_shells": {"Hf 5d": {"electrons_per_atom": 3.1, "centre_eV": -3.54, "lower_mark_eV": -7.0, "upper_mark_eV": -0.4}, "Au 5d": {"electrons_per_atom": 9.7, "centre_eV": -4.61, "lower_mark_eV": -6.6, "upper_mark_eV": -2.6}}, "states_at_the_fermi_level_per_eV_per_atom": 0.34, "mean_states_per_eV_per_atom_in_ranges_from_the_fermi_level": {"−1.5 to 0 eV": 0.33, "−0.3 to 0 eV": 0.33, "0 to 0.3 eV": 0.31, "0 to 1.5 eV": 0.34}, "shares_at_the_fermi_level_percent": {"Hf 5d": 27, "Au 5d": 24, "the rest": 48}, "states_at_the_fermi_level_per_eV_per_atom_of_its_element": {"Hf 5d": 0.92, "Au 5d": 0.09}}, "structure": {"cell": {"a": 9.262, "b": 4.101, "c": 9.349, "beta": 91.54}, "sites": [["Hf", "2a", 0, 0, 0], ["Au", "2d", 0, 0.5, 0.5], ["Au", "4i", 0.0993, 0, 0.2978], ["Au", "4i", 0.2025, 0, 0.5991], ["Au", "4i", 0.2985, 0, 0.9032], ["Au", "4i", 0.4066, 0, 0.1987]], "relaxed_in": "r²SCAN", "starting_structure": "a calculated one from the Materials Project"}, "ground_state": {"method": "r²SCAN", "program": "our DFT code", "energy_above_hull_meV_per_atom": 19, "magnetic_order": "none"}, "notes_on_the_results": {"notes": ["Within 1.5 eV of the Fermi level the density of states, per eV and atom and averaged over about 0.1 eV, is highest (0.46) at the upper end of that range. Within 1.5 eV of the Fermi level it is lowest (0.24) at +0.60 eV.", "The rest of the states lies in shells that aren't named, such as most elements' outer s, or in no orbital, as between the atoms. At the Fermi level it is so large that the named shells are a poor description. Most metals' empty p shells aren't projected on, so their neighbours' counts and shares take in part of that weight."]}, "run_times": {"this_property": ["Our DFT code, r²SCAN single point with density of states (10 atoms, 400 k-points, 2,268-point k-mesh for the density of states): 57 s on 16 vCPUs (AMD EPYC)."]}}